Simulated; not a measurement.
{"formula": "CeCo3B2", "space_group": "P6/mmm", "property": "sound speeds, the Debye temperature, and rough estimates of the thermal conductivity", "method": {"name": "Christoffel's equation for sound, starting from the crystal as relaxed in rev-vdW-DF2", "program": "VASP 6.6.1", "run_in": "rev-vdW-DF2", "by_quantity": ["Debye temperature, longitudinal speed of sound, transverse speed of sound: rev-vdW-DF2, from the elastic constants"], "in_general": "The elastic constants, from strained cells in the ground state's own method, give the speeds and the Debye temperature. Cahill's model gives the conductivity of a glass, and Slack's formula a rough one for the crystal, with no scattering calculated and the anharmonicity guessed from Poisson's ratio. In our test on 51 measured crystals, with r²SCAN's elastic constants, Slack's was typically off by a factor of 2.6, either way. The ground state's own program gives the stresses. Our own scripts fit the elastic constants to them, and apply the published formulas."}, "structure": {"cell": {"a": 5.013, "c": 3.007}, "sites": [["Ce", "1a", 0, 0, 0], ["Co", "3g", 0.5, 0, 0.5], ["B", "2c", "1/3", "2/3", 0]], "relaxed_in": "rev-vdW-DF2", "starting_structure": "a measured one from the Crystallography Open Database"}, "values": {"longitudinal_sound_speed_of_a_polycrystal_in_km/s": 6.61, "shear_sound_speed_of_a_polycrystal_in_km/s": 3.68, "Debye_mean_of_the_sound_speeds_in_km/s": 4.08, "highest_sound_speed_in_any_direction_in_km/s": 6.81, "lowest_sound_speed_in_any_direction_in_km/s": 3.28, "acoustic_impedance_of_a_polycrystal_in_MRayl": 56.8, "Debye_temperature_from_the_elastic_constants_in_K": 548, "least_lattice_thermal_conductivity_at_300_K_by_Cahill's_model_in_W/(m_K)": 1.28, "lattice_thermal_conductivity_at_300_K_by_Slack's_formula_in_W/(m_K)": null}, "notes_on_the_results": {"notes": ["Sound, from the elastic constants by VASP's rev-vdW-DF2: in a polycrystal 6.61 km/s lengthwise and 3.68 in shear, from a bulk modulus of 221 GPa, a shear modulus of 116 GPa and a density of 8.59 g/cm³. Its acoustic impedance is 56.8 MRayl.", "The three waves' speeds in km/s are 6.81, 4.15 and 3.63 along a; 6.06, 3.63 and 3.63 along c. Over all directions they range from 3.28 to 6.81.", "Debye temperature: 548 K, from a mean speed of 4.08 km/s, which is over the single crystal's directions and weights the slowest waves most.", "Cahill's model gives 1.28 W/(m K) at 300 K for the conductivity that its lattice would have as a glass, which is roughly the least that it could have.", "In rev-vdW-DF2 it is a metal, whose electrons carry and scatter heat, so Slack's estimate is left out."]}, "run_times": {"this_calculation": ["The learned potential PET-OMat, finite-difference Hessian to precondition DFT's relaxation, 4 runs (6 atoms): 1 to 9 s each on 4 vCPUs (Intel Xeon), summing to 20 s.", "VASP, rev-vdW-DF2 relaxation in a fixed cell for the elastic constants, 4 runs (6 atoms, 4,312 k-points): from 7.3 min (1 step) to 45 min (2 steps) on 16 vCPUs (AMD EPYC), summing to 1.8 h.", "Together these used 29 vCPU-hours."]}}